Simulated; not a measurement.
{"formula": "CuAlTeSe", "space_group": "I2_12_12_1", "property": "spin–orbit splittings at the band edges", "method": {"name": "r²SCAN with spin–orbit coupling", "program": "dft", "known_error": "In our tests on 11 semiconductors with no atom heavier than tellurium, r²SCAN's split-off energies were typically 5% under the measured ones (in Carrier and Wei, arXiv:cond-mat/0403409), while its gaps are usually too narrow, and its spin splittings have had only one test against measurement (Sakano et al., arXiv:1205.3005)."}, "notes": ["The bands, and so the gap, were made self-consistent with spin–orbit coupling, with no atom moved.", "The remaining notes are on the crystal's structure and ground state.", "r²SCAN puts Cu's and Ag's filled d levels too high, so such a compound's gap is typically 0.6 to 1.1 eV too narrow, and can close.", "With spin–orbit coupling a gap in r²SCAN is usually too narrow, so it needn't be nearer the real one than the gap without."], "structure": {"cell": {"a": 5.835, "b": 5.831, "c": 11.495}, "sites": [["Cu", "4c", 0, 0.25, 0.1362], ["Al", "4c", 0, 0.25, 0.6341], ["Te", "4b", 0.25, 0.0091, 0], ["Se", "4a", 0.7447, 0, 0.25]], "relaxed_in": "r²SCAN", "starting_structure": "a calculated one from the Open Quantum Materials Database"}, "values": {"r²SCAN_gap_without_the_coupling_eV": 1.21, "r²SCAN_gap_with_the_coupling_eV": 1.11, "valence_top_at": "Γ", "conduction_bottom_at": "Γ", "valence_split_off_energy_eV": 0.3, "valence_spin_splitting_meV": 0, "valence_spin_splitting_coefficient_α_eV_Å": 0.08, "conduction_spin_splitting_meV": 0, "conduction_spin_splitting_coefficient_α_eV_Å": "under 0.05"}, "ground_state": {"method": "r²SCAN", "program": "dft", "energy_above_hull_meV_per_atom": 26, "magnetic_order": "none"}, "notes_on_the_results": {"notes": ["Without the coupling, the valence edge at Γ has three levels within 94 meV. With it, the second pair of levels there lies 46 meV lower than the first, and the third 335 meV lower. That fits one threefold level which the crystal field has split, with a split-off energy of 302 meV, though the levels' orbitals weren't examined.", "Without the coupling, the conduction edge isn't a threefold level that lies clear of the other bands, so it gets no split-off energy.", "Spins at the valence edge: the band's two branches lie within 1 meV of each other. Near Γ they part by 2αk, with a linear coefficient α of 0.08 eV Å across [1 0 0] and next to nothing along it. The spins point towards the point or away from it, in a radial pattern, one way where k lies along [0 1 0] and the other way where it lies across that. Their component along any one axis makes up at most 39% of their squared length, with each direction of k weighted by its splitting squared. By the same measure, Rashba's pattern makes up 0%.", "Spins at the conduction edge: the band's two branches lie within 1 meV of each other. Near Γ they have no splitting that is linear in k, or one with a coefficient under 0.05 eV Å."]}, "run_times": {"this_property": ["r²SCAN+SOC single point with band energies (8 atoms, 48 k-points, with a search for the band edges over many further k-points): 30 s on 16 vCPUs (AMD EPYC)."]}}